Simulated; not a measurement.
{"formula": "Sc4Sb3As", "space_group": "Cmmm", "property": "relaxed structure and formation energy", "method": {"name": "r²SCAN", "program": "dft", "known_error": "On compounds other than oxides and halides in our tests, it missed measured formation enthalpies by 0.06 eV per atom and volumes by 1.6% on average. Its competing phases and elements may have used any of our builds. Put on one zero, their energies agreed within 0.13 meV per atom in nine of ten, but about one magnetic run in fifty ended in another state."}, "notes": ["A learned potential took the relaxation's first steps, and DFT finished it. No distortion of lower symmetry was looked for, except any that an order of spins or orbitals brings, so the crystal may be unstable against one.", "The values with spin–orbit coupling rest on a further run, with no atom moved. All the others leave it out.", "The hull is built from a list of measured and predicted phases of these elements, in the same method. Most of those were relaxed by a learned potential and then loosely by DFT, which in a few left the potential's cell as it was.", "In our tests the cohesive energies of 22 transition metals missed by 0.4 eV per atom on average, and a compound carries its elements' errors in proportion.", "The states at the Fermi level are averaged over about 0.1 eV.", "A label such as Sc1 counts that element's sites, in the structure's order.", "Our list of phases has no other structure of this formula, so none was compared."], "structure": {"cell": {"a": 8.206, "b": 11.57, "c": 4.077}, "sites": [["Sc", "4g", 0.2362, 0, 0], ["Sc", "4j", 0, 0.2426, 0.5], ["Sb", "2c", 0.5, 0, 0.5], ["Sb", "4e", 0.25, 0.25, 0], ["As", "2d", 0, 0, 0.5]], "relaxed_in": "r²SCAN", "before_relaxation": {"source": "a calculated one from the Alexandria database", "space_group": "Cmmm", "cell": {"a": 8.23, "b": 11.583, "c": 4.072}, "sites": [["Sc", "4g", 0.2355, 0, 0], ["Sc", "4j", 0, 0.2422, 0.5], ["Sb", "2c", 0.5, 0, 0.5], ["Sb", "4e", 0.25, 0.25, 0], ["As", "2d", 0, 0, 0.5]]}}, "values": {"formation_energy_eV_per_atom": -1.214, "energy_above_hull_meV_per_atom": 25, "cohesive_energy_eV_per_atom": 4.54, "band_gap_eV": 0.0, "states_at_fermi_level_per_eV_per_atom": 0.14, "unenhanced_sommerfeld_coefficient_mJ_per_K2_per_mol_of_atoms": 0.34, "density_g_per_cm3": 5.32, "volume_Å3_per_atom": 24.19, "magnetic_order": "none", "formation_energy_with_spin_orbit_eV_per_atom": -1.215, "band_gap_with_spin_orbit_eV": 0.0, "states_at_fermi_level_with_spin_orbit_per_eV_per_atom": 0.14, "dimensions_of_bonding": 3, "is_polar": false, "nearest_neighbours_Å": {"Sc–As": 2.81, "Sc–Sb": 2.89}, "neighbours": {"Sc1": "2 As at 2.81 Å and 4 Sb (2 at 2.89 and 2 at 2.97 Å)", "Sc2": "1 As at 2.81 Å and 5 Sb (4 at 2.89 and 1 at 2.98 Å)", "Sb1": "6 Sc (4 at 2.97 and 2 at 2.98 Å) [octahedron, angles 87 to 93°]", "Sb2": "6 Sc at 2.89 Å [octahedron, angles 87 to 93°]", "As": "6 Sc at 2.81 Å [AsSc₆ octahedron]"}, "shortest_distances_of_other_pairs_Å": {"Sc–Sc": 3.88}, "lowest_mixture_of_other_formulas": [{"formula": "ScSb", "space_group": "Fm-3m", "share_of_atoms": 0.75, "formation_energy_eV_per_atom": -1.121, "structure_is_from": "the Materials Project"}, {"formula": "ScAs", "space_group": "Fm-3m", "share_of_atoms": 0.25, "formation_energy_eV_per_atom": -1.593, "structure_is_from": "the Materials Project"}], "energy_above_that_mixture_meV_per_atom": 25}, "notes_on_the_results": {"notes": ["The formation energy is relative to hcp Sc (ferromagnetic in r²SCAN, unlike the real metal; the moments lower that metal by about 40 meV per Sc atom), rhombohedral Sb and black As (not its usual form).", "No lower state came from starting with parallel spins.", "Its electrons could fill whole bands, but these overlap the next by at least 1.33 eV."]}, "run_times": {"relaxation_and_ground_state": ["The learned potential PET-MAD, first guess at the structure, which DFT may not use (8 atoms): 8 s on 4 vCPUs (AMD EPYC).", "r²SCAN single point, 5 runs (8 atoms): from 11 s (54 k-points, spin-polarised) to 29 s (432 k-points) on 4 vCPUs (AMD EPYC), summing to 98 s.", "r²SCAN relaxation (8 atoms, 224 k-points, 4 steps): 10 s on 16 vCPUs (AMD EPYC).", "r²SCAN single point with band energies (8 atoms, 240 k-points, bands at 185 k-points): 9 s on 16 vCPUs (AMD EPYC).", "r²SCAN single point with density of states (8 atoms, 96 k-points, 768-point k-mesh for the density of states): 18 s on 4 vCPUs (AMD EPYC).", "r²SCAN+SOC single point with density of states (8 atoms, 96 k-points, 768-point k-mesh for the density of states): 22 s on 16 vCPUs (AMD EPYC).", "Together these used 19 vCPU-minutes."]}}